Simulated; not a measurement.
{"formula": "CaPtV2O8", "space_group": "P-3m1", "property": "effective masses", "method": {"name": "r²SCAN without spin–orbit coupling or phonons, as the bare bands' conductivity masses, averaged over each edge's carriers at 300 K", "program": "The DFT code and BoltzTraP2 26.3.1", "known_error": "We have no test on the edges of a gap that may lie between d levels, whose masses depend strongly on the functional."}, "notes": ["A carrier's mass is the harmonic mean over directions.", "The distance to the next band is the least at one k-point, among the states within 0.1 eV of the edge.", "Spin–orbit coupling on its heavy atoms can change the masses markedly.", "Coordinates of k are in the reciprocal axes of the conventional cell.", "The remaining notes are on the crystal's structure and ground state.", "In our tests on thirteen oxides of pentavalent V, the gap in r²SCAN was from 13% narrower than the measured one to 30% wider, and more often wider."], "structure": {"cell": {"a": 5.512, "c": 6.39}, "sites": [["Ca", "1a", 0, 0, 0], ["Pt", "1b", 0, 0, 0.5], ["V", "2d", "1/3", "2/3", 0.2293], ["O", "2d", "1/3", "2/3", 0.9758], ["O", "6i", 0.1576, 0.8424, 0.3009]], "relaxed_in": "r²SCAN", "starting_structure": "a calculated one from the Alexandria database"}, "values": {"electron_mass_mₑ": 2.7, "electron_masses_by_direction_mₑ": {"in the ab plane": 1.8, "along c": 38}, "electron_density_of_states_mass_mₑ": 14, "effective_density_of_conduction_states_at_300_K_per_cm3": 1.3e+21, "conduction_bottom_at": "near k = (0.22, 0.22, 0)", "distance_to_the_next_conduction_band_eV": 0.0, "hole_mass_mₑ": 2.1, "hole_masses_by_direction_mₑ": {"in the ab plane": 1.9, "along c": 2.9}, "hole_density_of_states_mass_mₑ": 4.3, "effective_density_of_valence_states_at_300_K_per_cm3": 2.3e+20, "valence_top_at": "L", "distance_to_the_next_valence_band_eV": 0.3}, "ground_state": {"method": "r²SCAN", "program": "dft", "energy_above_hull_meV_per_atom": 82, "magnetic_order": "none"}, "run_times": {"this_property": ["r²SCAN single point with band energies, 2 runs (12 atoms, 4×4×4 k-mesh): 7 s (bands at 1 k-point) and 11 s (bands at 55 k-points) on 4 vCPUs (AMD EPYC).", "r²SCAN single point with band energies, 4 runs (12 atoms, 4×4×4 k-mesh): from 6 s (bands at 130 k-points) to 10 s (bands at 320 k-points) on 16 vCPUs (AMD EPYC), summing to 33 s.", "BoltzTraP2, band interpolation and Boltzmann transport (12 atoms, 5 bands, 414 irreducible k-points): 9 s on 4 vCPUs (AMD EPYC).", "Together these used 11 vCPU-minutes."]}}